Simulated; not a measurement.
{"formula": "Y3AsS6", "space_group": "Cmc2_1", "property": "elastic stiffness", "method": {"name": "r²SCAN, from the stresses under small strains with the atoms relaxed, at 0 K", "program": "dft", "known_error": "In our tests of r²SCAN on semiconductors and insulators without moments, the bulk modulus was typically 6% from the measured one (167 crystals), and the shear modulus 4%, mostly too high (57)."}, "notes": ["The remaining notes are on the crystal's structure and ground state.", "The gap in r²SCAN is typically 20 to 30% too narrow, by our tests."], "caution": "Some of these results are doubtful; see the notes after them.", "structure": {"cell": {"a": 10.547, "b": 13.107, "c": 6.911}, "sites": [["Y", "4a", 0, 0.0994, 0], ["Y", "8b", 0.1865, 0.3973, 0.0733], ["As", "4a", 0, 0.3207, 0.638], ["S", "4a", 0, 0.276, 0.2107], ["S", "4a", 0, 0.4753, 0.8196], ["S", "8b", 0.1628, 0.2396, 0.7875], ["S", "8b", 0.1643, 0.0242, 0.2846]], "relaxed_in": "r²SCAN", "starting_structure": "a calculated one from the Alexandria database"}, "values": {"bulk_modulus_GPa": null, "shear_modulus_GPa": null, "young_modulus_GPa": null, "poisson_ratio": null, "elastically_stable": null, "elastic_constants_GPa": null, "density_g_per_cm3": 3.71}, "ground_state": {"method": "r²SCAN", "program": "dft", "energy_above_hull_meV_per_atom": 62, "magnetic_order": "none"}, "notes_on_the_results": {"notes": ["A strain of about 1% moves atoms by up to 0.18 Å, too far for the stresses to be taken as linear in it, so there are no reliable elastic constants. The crystal is very soft along that motion, or unstable. Atoms of the site S3, counting that element's sites in the structure's order, move furthest, one of them roughly along [10−2], under the strain ε₃ = −1%, ε₆ = +1.5% (x along a and y in the plane of a and b).", "A linear fit to the stresses all the same gives, in GPa, C₁₁ = 121, C₁₂ = 33.5, C₁₃ = 23.8, C₂₂ = 107, C₂₃ = 24.1, C₃₃ = 69.4, C₄₄ = 18.7, C₅₅ = 15.0, C₆₆ = 11.3 (atoms relaxed under strains of about 1%, x along a and y in the plane of a and b). Hill's mean of those gives a bulk modulus of 49.4 GPa and a shear modulus of 21.1 GPa. These numbers may be far off, and don't count as results."]}, "run_times": {"this_property": ["r²SCAN relaxation in a fixed cell for the elastic constants, 6 runs (20 atoms, 48 k-points): from 25 s (5 steps) to 41 s (7 steps) on 16 vCPUs (AMD EPYC), summing to 3.1 min."]}}